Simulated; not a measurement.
{"material": "amorphous SiO₂/largely crystalline HfO₂ with an oxide layer of 75% Pa and 25% Ga", "family": "dipole layers between amorphous silica and largely crystalline hafnia", "design": {"dopant": "Pa", "codopant": "Ga", "share": 25}, "added_cations_1e14_per_cm2": {"Ga": 1.81, "Pa": 5.44}, "method": "Learned potentials made this structure. NEP89 quenched the two films, and PET-MAD relaxed them, and then, with every mass set to 25 u, melted the middle of the stack at 5000 K, held it at 3200 K for 4.5 ps, cooled it to 1400 K in 9 ps and then to 100 K, and relaxed it. r²SCAN at 500 eV (PAW, Γ point, dipole correction) then relaxed it for up to 12 steps, towards 0.12 eV/Å. Atoms tagged 0 stayed where the potentials put them, and those tagged 2 moved as one body. The undoped stacks' and crystalline oxides' values were calculated beforehand in the DFT code, with the same PAW files. A threshold shift is the vacuum step of a blank, which is the same stack with a layer of HfO₂, less this stack's.", "check_against_measurements": "This method missed its check: for six elements, differences between mean shifts were 0.32 V off, where 0.25 was allowed and predicting no change gives 0.44. That supports a large change's direction, and not its size. The other quantities are unchecked. No measured shift was compared for Ga. No measured shift was compared for Pa.", "limits": "There is no silicon channel, gate metal or fixed charge, and the layer was put at the interface by hand. The potentials have no explicit long-range electrostatics. PET-MAD's energies favour large dipoles more than r²SCAN's do, so it probably exaggerates differences between layers. The slab's free faces can set its gap. The melt's height is fixed by an assumed volume for each oxide, which the added thickness mostly repeats.", "note": "This is one small glass. Its step scatters from glass to glass by 0.6 to 1.2 V, depending on the layer, so only the mean of many is a prediction. A state's shares are as the DFT code divides it among the atoms, and another division would give other shares.", "zero_of_the_shifts": "The blank only adds HfO₂ to HfO₂, which should shift nothing, yet its vacuum step lies 0.26 ± 0.05 V from that of the stack with no layer, for an unknown cause. So the zero of these shifts is unsure by about that much, and those from the blank were mostly more negative than the measured ones. This layer's mean shift is negative from the blank and positive from the stack with no layer, so the calculation doesn't show which way it moves a threshold.", "threshold_shift_of_all_cells_V": {"mean": -0.136, "standard_error": 0.065, "cells": 128, "mean_from_the_stack_with_no_layer": 0.129}, "r2SCAN": {"vacuum_step_hafnia_less_silica_eV": -0.828, "slab_gap_eV": 2.622, "highest_filled_state_shares": {"O": 0.95, "Si": 0.0, "Hf": 0.04, "Pa": 0.0, "Ga": 0.0}, "lowest_empty_state_shares": {"O": 0.09, "Si": 0.0, "Hf": 0.01, "Pa": 0.9, "Ga": 0.0}, "threshold_shift_V": -0.832, "largest_force_left_eV_per_angstrom": 0.104, "dopants": {"Ga": {"effective_coordination_number": 3.91, "oxygen_bond_angstrom": 1.843, "share_of_its_oxygens_on_Si": 0.25, "share_of_its_oxygens_on_Hf": 0.62}, "Pa": {"effective_coordination_number": 4.68, "oxygen_bond_angstrom": 2.131, "share_of_its_oxygens_on_Si": 0.24, "share_of_its_oxygens_on_Hf": 0.69}}, "Si_O_Si_bridges": 42, "oxygens_on_one_Si": 12, "O_O_bonds": 0}, "structure_from_the_learned_potentials": {"cell_angstrom": [10.5, 10.5, 30.0], "elements": "O O O O O O Si O O O O Si O Si O O O O O O Si Si O O O Si O O Si Si O O Si O O O Si Si O O O Si O Si O Si O O O O O Si Si Si O O Si Si O Si O Si O Si O O O Si O O O Si O Hf Hf O O Hf O Hf Hf O O Hf O O Hf O O O O O Hf Hf Hf O O O O O O Hf O Hf O O O Hf O Hf O Hf Hf Hf O O Hf O O O O O O Hf O O O O O O O O Hf O O O Hf Hf O O Hf Hf O O O Pa O Ga O Pa Pa O O O O O O Ga O O O Pa O O Pa O O O Pa O", "tags": "01110010100100101010101110010100001011001011010001100111001001001101110112221122112222222111111122212222122211122111112121111222112112212122211111111111111111111111111111", "positions_angstrom": [[5.513, 0.102, 5.76], [9.399, 0.733, 9.937], [1.481, 7.098, 11.022], [6.449, 7.276, 10.441], [1.048, 9.253, 6.524], [4.401, 6.578, 8.649], [4.358, 3.349, 9.843], [0.268, 1.223, 5.719], [6.517, 4.919, 14.904], [9.171, 1.807, 7.705], [7.974, 6.078, 5.591], [5.236, 4.356, 12.353], [6.774, 4.021, 6.57], [9.333, 6.546, 8.333], [8.375, 9.155, 10.994], [2.059, 8.61, 8.838], [8.698, 8.479, 18.062], [5.366, 3.629, 8.651], [9.088, 6.799, 9.94], [2.837, 3.448, 9.211], [5.116, 7.679, 9.612], [8.251, 4.642, 6.37], [4.368, 4.461, 11.01], [8.062, 7.207, 12.488], [7.437, 3.073, 19.228], [6.03, 10.327, 8.774], [4.247, 4.987, 6.607], [6.63, 0.28, 10.157], [10.263, 1.562, 8.858], [2.29, 8.403, 10.456], [8.074, 7.434, 7.778], [4.642, 2.486, 6.352], [9.298, 1.867, 6.085], [9.106, 3.44, 5.648], [10.319, 0.728, 12.466], [2.879, 0.58, 6.259], [5.804, 1.479, 11.905], [1.029, 5.866, 12.031], [4.71, 0.629, 8.234], [7.489, 8.835, 5.664], [2.137, 0.426, 13.578], [4.408, 0.924, 6.644], [1.436, 6.366, 13.527], [1.405, 0.554, 12.135], [7.22, 0.104, 7.721], [4.864, 5.035, 15.025], [5.75, 8.758, 8.537], [9.016, 5.047, 7.759], [2.831, 7.26, 6.703], [1.932, 1.877, 11.306], [1.769, 9.73, 11.242], [1.318, 0.357, 6.64], [1.547, 7.996, 7.43], [1.656, 3.212, 10.39], [4.536, 3.524, 15.496], [1.652, 4.51, 11.344], [7.268, 7.373, 6.345], [4.265, 6.544, 7.027], [6.91, 0.852, 14.652], [5.257, 3.793, 7.038], [1.049, 0.831, 8.177], [2.613, 0.203, 15.098], [5.643, 7.14, 6.384], [7.098, 10.354, 6.109], [4.956, 2.04, 10.62], [3.927, 8.243, 10.579], [0.276, 7.023, 7.713], [8.151, 0.216, 10.771], [3.278, 3.771, 18.095], [0.281, 2.924, 9.573], [8.124, 0.929, 5.447], [7.986, 7.567, 10.916], [0.41, 3.087, 18.067], [0.574, 1.898, 24.122], [0.575, 7.153, 24.12], [5.827, 3.052, 24.544], [4.304, 6.075, 16.097], [8.187, 2.294, 20.848], [9.328, 8.303, 24.545], [9.325, 9.738, 23.016], [0.662, 0.277, 20.254], [9.441, 9.766, 20.853], [2.319, 8.301, 24.546], [7.574, 7.155, 24.125], [7.574, 0.649, 22.536], [4.074, 0.649, 22.534], [2.325, 4.487, 23.023], [5.825, 8.302, 24.553], [9.325, 5.861, 24.494], [6.07, 4.578, 20.883], [4.699, 2.006, 19.723], [0.13, 7.48, 16.495], [3.524, 1.808, 17.691], [2.768, 5.714, 17.507], [7.624, 9.07, 19.987], [6.461, 7.38, 19.832], [7.578, 3.375, 22.729], [4.074, 5.9, 22.538], [0.578, 5.892, 22.541], [4.039, 9.963, 15.177], [0.576, 3.366, 22.731], [4.074, 7.151, 24.125], [5.822, 0.611, 24.49], [2.323, 9.736, 23.015], [7.603, 1.243, 11.987], [0.574, 8.616, 22.722], [2.327, 5.859, 24.495], [5.826, 4.492, 23.019], [6.527, 8.182, 15.959], [6.343, 2.701, 15.252], [8.942, 9.753, 14.619], [5.824, 9.74, 23.021], [9.328, 4.49, 23.022], [7.614, 5.594, 19.773], [2.124, 1.335, 19.268], [9.117, 4.337, 20.888], [7.128, 1.338, 18.081], [5.719, 9.725, 20.906], [2.322, 3.048, 24.552], [9.359, 5.235, 18.443], [4.075, 3.374, 22.734], [1.566, 9.769, 16.017], [1.378, 4.949, 16.218], [4.074, 0.186, 20.328], [0.71, 9.257, 18.655], [9.323, 0.608, 24.489], [4.075, 8.623, 22.736], [0.574, 0.642, 22.537], [10.101, 2.065, 20.354], [2.131, 4.119, 20.833], [7.573, 5.901, 22.541], [6.482, 9.663, 18.298], [10.181, 7.124, 18.651], [9.325, 3.05, 24.549], [5.823, 5.86, 24.493], [7.582, 0.679, 19.915], [7.575, 1.905, 24.118], [0.336, 4.083, 19.778], [7.574, 8.623, 22.734], [2.323, 0.606, 24.487], [4.074, 1.901, 24.119], [8.939, 1.16, 13.843], [3.14, 7.684, 17.566], [8.935, 7.136, 20.183], [5.219, 0.133, 12.485], [5.884, 9.33, 14.155], [7.773, 2.885, 16.67], [2.329, 9.256, 17.705], [6.746, 5.813, 17.944], [9.765, 9.572, 16.508], [8.217, 5.26, 13.36], [8.255, 3.114, 14.029], [2.598, 1.546, 16.003], [4.403, 5.168, 13.464], [1.28, 5.877, 18.977], [6.73, 4.795, 11.941], [8.957, 0.686, 17.489], [0.644, 6.264, 15.14], [5.471, 1.668, 16.986], [9.487, 5.374, 15.137], [5.333, 7.754, 13.395], [9.828, 3.542, 16.426], [5.558, 2.782, 12.945], [10.184, 1.767, 15.284], [4.151, 4.166, 20.096], [9.978, 5.364, 12.184], [2.341, 9.82, 20.926], [3.781, 10.224, 18.322], [5.707, 7.607, 17.735], [4.169, 5.936, 19.117]]}, "structure_after_r2SCAN": {"cell_angstrom": [10.5, 10.5, 30.0], "elements": "O O O O O O Si O O O O Si O Si O O O O O O Si Si O O O Si O O Si Si O O Si O O O Si Si O O O Si O Si O Si O O O O O Si Si Si O O Si Si O Si O Si O Si O O O Si O O O Si O Hf Hf O O Hf O Hf Hf O O Hf O O Hf O O O O O Hf Hf Hf O O O O O O Hf O Hf O O O Hf O Hf O Hf Hf Hf O O Hf O O O O O O Hf O O O O O O O O Hf O O O Hf Hf O O Hf Hf O O O Pa O Ga O Pa Pa O O O O O O Ga O O O Pa O O Pa O O O Pa O", "tags": "01110010100100101010101110010100001011001011010001100111001001001101110112221122112222222111111122212222122211122111112121111222112112212122211111111111111111111111111111", "positions_angstrom": [[5.513, 0.102, 5.76], [9.461, 0.613, 9.882], [1.579, 7.08, 10.983], [6.479, 7.221, 10.43], [1.048, 9.253, 6.524], [4.401, 6.578, 8.649], [4.377, 3.308, 9.852], [0.268, 1.223, 5.719], [6.798, 4.802, 14.854], [9.171, 1.807, 7.705], [7.974, 6.078, 5.591], [5.417, 4.26, 12.335], [6.774, 4.021, 6.57], [9.333, 6.546, 8.333], [8.36, 9.103, 11.025], [2.059, 8.61, 8.838], [9.305, 8.5, 18.096], [5.366, 3.629, 8.651], [9.102, 6.771, 9.943], [2.837, 3.448, 9.211], [5.155, 7.656, 9.604], [8.251, 4.642, 6.37], [4.498, 4.41, 11.028], [8.094, 7.152, 12.523], [8.205, 3.019, 19.13], [6.03, 10.327, 8.774], [4.247, 4.987, 6.607], [6.679, 0.293, 10.141], [10.263, 1.562, 8.858], [2.368, 8.394, 10.434], [8.074, 7.434, 7.778], [4.642, 2.486, 6.352], [9.298, 1.867, 6.085], [9.106, 3.44, 5.648], [10.539, 0.735, 12.408], [2.879, 0.58, 6.259], [5.946, 1.391, 11.821], [1.195, 5.864, 12.013], [4.71, 0.629, 8.234], [7.489, 8.835, 5.664], [2.396, 0.43, 13.545], [4.408, 0.924, 6.644], [1.698, 6.315, 13.484], [1.621, 0.546, 12.118], [7.22, 0.104, 7.721], [5.159, 4.918, 15.021], [5.75, 8.758, 8.537], [9.016, 5.047, 7.759], [2.831, 7.26, 6.703], [2.107, 1.866, 11.28], [1.903, 9.713, 11.243], [1.318, 0.357, 6.64], [1.547, 7.996, 7.43], [1.699, 3.18, 10.397], [4.856, 3.418, 15.555], [1.731, 4.469, 11.357], [7.268, 7.373, 6.345], [4.265, 6.544, 7.027], [7.269, 0.73, 14.548], [5.257, 3.793, 7.038], [1.049, 0.831, 8.177], [2.996, 0.174, 15.019], [5.643, 7.14, 6.384], [7.098, 10.354, 6.109], [4.992, 1.985, 10.607], [3.992, 8.243, 10.568], [0.276, 7.023, 7.713], [8.213, 0.162, 10.741], [3.819, 3.678, 18.155], [0.282, 2.881, 9.649], [8.124, 0.929, 5.447], [8.004, 7.503, 10.943], [0.978, 3.002, 18.015], [1.359, 1.796, 24.058], [1.359, 7.051, 24.057], [6.612, 2.949, 24.48], [4.751, 5.998, 16.109], [8.916, 2.203, 20.771], [10.113, 8.2, 24.481], [10.11, 9.636, 22.953], [1.408, 0.17, 20.251], [10.175, 9.666, 20.804], [3.104, 8.198, 24.483], [8.359, 7.052, 24.062], [8.359, 0.546, 22.472], [4.858, 0.546, 22.47], [3.109, 4.385, 22.96], [6.61, 8.2, 24.489], [10.11, 5.758, 24.43], [6.809, 4.44, 20.809], [5.535, 1.866, 19.529], [0.538, 7.435, 16.44], [4.016, 1.738, 17.59], [3.328, 5.599, 17.539], [8.33, 9.006, 19.969], [7.152, 7.295, 19.783], [8.363, 3.273, 22.665], [4.859, 5.798, 22.475], [1.362, 5.789, 22.477], [4.485, 10.076, 15.046], [1.361, 3.263, 22.668], [4.859, 7.049, 24.061], [6.606, 0.508, 24.427], [3.108, 9.634, 22.952], [7.762, 1.209, 11.937], [1.359, 8.513, 22.658], [3.112, 5.756, 24.431], [6.611, 4.389, 22.956], [6.882, 8.093, 15.927], [6.668, 2.566, 15.178], [9.467, 9.784, 14.678], [6.609, 9.637, 22.958], [10.113, 4.387, 22.959], [8.294, 5.505, 19.687], [2.821, 1.37, 19.337], [9.888, 4.254, 20.793], [7.576, 1.299, 18.071], [6.46, 9.638, 20.873], [3.107, 2.945, 24.488], [9.97, 5.16, 18.281], [4.86, 3.272, 22.671], [2.089, 9.598, 15.916], [1.867, 4.985, 16.268], [4.843, 0.064, 20.203], [1.33, 9.252, 18.561], [10.108, 0.506, 24.425], [4.86, 8.52, 22.672], [1.359, 0.539, 22.474], [10.825, 1.942, 20.35], [2.918, 4.027, 20.798], [8.358, 5.799, 22.477], [6.997, 9.606, 18.325], [10.81, 7.018, 18.56], [10.11, 2.948, 24.485], [6.607, 5.758, 24.43], [8.299, 0.608, 19.836], [8.36, 1.802, 24.054], [1.12, 3.907, 19.784], [8.358, 8.52, 22.671], [3.108, 0.504, 24.424], [4.858, 1.798, 24.056], [9.252, 1.16, 13.838], [3.726, 7.584, 17.707], [9.625, 7.027, 20.109], [5.443, 0.024, 12.44], [6.221, 9.224, 14.067], [8.108, 2.826, 16.56], [2.928, 9.162, 17.584], [7.411, 5.772, 17.871], [10.293, 9.565, 16.523], [8.444, 5.183, 13.385], [8.446, 3.063, 13.877], [2.923, 1.458, 16.006], [4.611, 5.028, 13.501], [1.868, 5.788, 19.026], [6.91, 4.758, 11.991], [9.382, 0.703, 17.349], [1.032, 6.16, 15.141], [5.933, 1.53, 16.88], [9.905, 5.2, 15.096], [5.347, 7.725, 13.49], [10.18, 3.504, 16.547], [5.734, 2.682, 12.893], [10.522, 1.916, 15.191], [4.899, 4.007, 20.047], [10.121, 5.458, 12.177], [3.123, 9.726, 20.848], [4.318, 10.195, 18.204], [6.282, 7.523, 17.767], [4.894, 5.759, 19.053]]}, "run_times": ["melt and quench of 2 cells with the learned potential PET-MAD, 64 runs (170 atoms): 2,707 to 6,638 s each on 4 vCPUs (AMD EPYC, Intel Xeon).", "r²SCAN relaxation, 128 runs (170 atoms): 291 to 1,567 s each on 16 vCPUs (AMD EPYC, Intel Xeon).", "HSE06 single point, 4 runs (170 atoms): 476 to 1,054 s each on 16 vCPUs (AMD EPYC, Intel Xeon)."]}